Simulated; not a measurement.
{"formula": "ZnNb2Se4", "space_group": "C2/m", "property": "electric field gradients and quadrupole couplings", "method": {"name": "r²SCAN", "program": "dft", "known_error": "In our tests on 74 crystals, 83 quadrupole couplings of various elements lay typically 10% from the measured ones, and within 25% four times in five, though small ones can be far off."}, "notes": ["The gradients are for atoms at rest. Vzz is the tensor's principal value of largest size. A coupling is the size of eQVzz/h, for the isotope's tabulated quadrupole moment Q (Stone, IAEA, INDC(NDS)-0833, 2021). A site's number counts its element's sites in the structure's order."], "caution": "Some of these results are doubtful; see the notes after them.", "structure": {"cell": {"a": 14.097, "b": 3.548, "c": 6.342, "beta": 116.94}, "sites": [["Zn", "2a", 0, 0, 0], ["Nb", "4i", 0.2539, 0, 0.3184], ["Se", "4i", 0.1037, 0, 0.4512], ["Se", "4i", 0.36, 0, 0.0235]], "relaxed_in": "r²SCAN", "starting_structure": "a calculated one from the Alexandria database"}, "values": {"sites": {"Zn": {"Vzz_1e21_V_per_m2": -2.23, "asymmetry": 0.65, "isotope": "67Zn", "quadrupole_coupling_size_MHz": 6.57, "highest_NQR_line_MHz": 1.84}, "Nb": {"Vzz_1e21_V_per_m2": -2.2, "asymmetry": 0.26, "Vzz_axis": "towards a neighbouring Se", "isotope": "93Nb", "quadrupole_coupling_size_MHz": 17.0, "highest_NQR_line_MHz": 2.83}, "Se1": {"Vzz_1e21_V_per_m2": 8.82, "asymmetry": 0.18}, "Se2": {"Vzz_1e21_V_per_m2": -4.5, "asymmetry": 0.42}}}, "ground_state": {"method": "r²SCAN", "program": "dft", "energy_above_hull_meV_per_atom": 102, "magnetic_order": "none"}, "notes_on_the_results": {"notes": ["By Löwdin's projections, Nb's d orbitals hold 4.18 electrons, and dxy + dx²−y² − (dxz + dyz)/2 − dz² is −0.25, with z along the axis of Vzz. These counts move charge from anions to cations, so they compare only between sites with like neighbours, and to about 0.03 electron. A positive imbalance makes Vzz more positive, but uneven p orbitals, which aren't counted, often outweigh it.", "At Zn, Se1 and Se2, a coarser mesh of k-points may change the gradient by up to a quarter, or by 0.04 × 10²¹ V/m² where it is small."]}, "run_times": {"this_property": ["r²SCAN single point with electric field gradients, 2 runs (7 atoms): 27 s (1,296 k-points) and 54 s (3,000 k-points) on 16 vCPUs (Intel Xeon).", "r²SCAN single point (7 atoms, 648 k-points): 20 s on 16 vCPUs (Intel Xeon).", "Together these used 27 vCPU-minutes."]}}